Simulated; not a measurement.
{"formula": "Ba2RuZn4", "space_group": "I4/mmm", "property": "relaxed structure and formation energy", "method": {"name": "r²SCAN", "program": "dft", "known_error": "On alloys and other crystals with few anions or none in our tests, it missed measured formation enthalpies by 0.05 eV per atom and volumes by 1.5% on average. Its competing phases and elements may have used any of our builds. Put on one zero, their energies agreed within 0.13 meV per atom in nine of ten, but about one magnetic run in fifty ended in another state."}, "notes": ["A learned potential took the relaxation's first steps, and DFT finished it. No distortion of lower symmetry was looked for, except any that an order of spins or orbitals brings, so the crystal may be unstable against one.", "The hull is built from a list of measured and predicted phases of these elements, in the same method. Most of those were relaxed by a learned potential and then loosely by DFT, which in a few left the potential's cell as it was.", "In our tests the cohesive energies of 22 transition metals missed by 0.4 eV per atom on average, and a compound carries its elements' errors in proportion.", "The states at the Fermi level are averaged over about 0.1 eV.", "A label such as Zn1 counts that element's sites, in the structure's order.", "The formation energy is relative to bcc Ba, hcp Ru and hcp Zn.", "Our list of phases has no other structure of this formula, so none was compared."], "structure": {"cell": {"a": 4.914, "c": 16.75}, "sites": [["Ba", "4e", 0, 0, 0.3584], ["Ru", "2a", 0, 0, 0], ["Zn", "4c", 0, 0.5, 0], ["Zn", "4e", 0, 0, 0.1412]], "relaxed_in": "r²SCAN", "before_relaxation": {"source": "a calculated one from the Alexandria database", "space_group": "I4/mmm", "cell": {"a": 4.954, "c": 16.835}, "sites": [["Ba", "4e", 0, 0, 0.3575], ["Ru", "2a", 0, 0, 0], ["Zn", "4c", 0, 0.5, 0], ["Zn", "4e", 0, 0, 0.1436]]}}, "values": {"formation_energy_eV_per_atom": -0.116, "energy_above_hull_meV_per_atom": 79, "cohesive_energy_eV_per_atom": 2.44, "band_gap_eV": 0.0, "states_at_fermi_level_per_eV_per_atom": 0.72, "unenhanced_sommerfeld_coefficient_mJ_per_K2_per_mol_of_atoms": 1.69, "density_g_per_cm3": 5.23, "volume_Å3_per_atom": 28.89, "magnetic_order": "none", "dimensions_of_bonding": 3, "is_polar": false, "nearest_neighbours_Å": {"Ru–Zn": 2.36, "Ba–Zn": 3.41}, "neighbours": {"Ba": "9 Zn (4 at 3.41, 4 at 3.47 and 1 at 3.64 Å)", "Ru": "6 Zn (2 at 2.36 and 4 at 2.46 Å) [octahedron]", "Zn1": "2 Ru at 2.46 Å (180° apart), 8 Zn (4 at 3.41 and 4 at 3.47 Å) and 4 Ba at 3.41 Å", "Zn2": "1 Ru at 2.36 Å, 4 Zn at 3.41 Å and 5 Ba (4 at 3.47 and 1 at 3.64 Å)"}, "lowest_mixture_of_other_formulas": [{"formula": "Ba2Zn3", "space_group": "Immm", "share_of_atoms": 0.612, "formation_energy_eV_per_atom": -0.215, "structure_is_from": "Alexandria"}, {"formula": "BaZn5", "space_group": "Cmcm", "share_of_atoms": 0.245, "formation_energy_eV_per_atom": -0.26, "structure_is_from": "the Materials Project"}, {"formula": "Ru", "share_of_atoms": 0.143}], "energy_above_that_mixture_meV_per_atom": 79}, "notes_on_the_results": {"notes": ["No lower state came from starting with parallel spins."]}, "run_times": {"relaxation_and_ground_state": ["The learned potential PET-MAD, first guess at the structure, which DFT may not use (7 atoms): 7 s on 4 vCPUs (AMD EPYC).", "r²SCAN single point, 5 runs (7 atoms): from 8 s (147 k-points, light settings) to 17 s (392 k-points) on 4 vCPUs (Intel Xeon), summing to 53 s.", "r²SCAN relaxation (7 atoms, 243 k-points, 4 steps): 20 s on 4 vCPUs (Intel Xeon).", "r²SCAN single point with band energies (7 atoms, 243 k-points, bands at 127 k-points): 16 s on 4 vCPUs (Intel Xeon).", "Together these used 6.4 vCPU-minutes."]}}